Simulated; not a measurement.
{"step": "ScCl3* + Al* → ScCl2* + AlCl*", "face": "Al₃Sc(111)", "about": "Part of a network of reactions for the thermal atomic layer deposition of Al3Sc on itself. The slab was cut from the crystal at rev-vdW-DF2's lattice (a = 4.094 Å), and is 7.3 Å thick, with its lowest 50% of atoms held and Al and Sc outermost. In rev-vdW-DF2 it had the lowest surface energy of 9 endings of 5 low-index faces that aren't polar, each in its smallest cell, at chemical potentials midway between those of the film's equilibria with its two neighbouring solids. In rev-vdW-DF2's tests of this slab with Cl, CO and an adatom, a finer k-mesh than the energies' moved an energy of adsorption by up to 0.03 eV (2.3%), a wider cell (where the site was the same) by 0.04 eV (2.8%), and more held layers by 0.11 eV (7.6%), where the percentages are of those energies' mean size.", "method": "Plane-wave PAW DFT in our DFT code. rev-vdW-DF2 made the structures and vibrations, from starts that learned potentials proposed, and r²SCAN+rVV10, optB88-vdW and RPBE are single points on those structures. optB88-vdW is close kin to rev-vdW-DF2, so their agreement shows little, and RPBE has no dispersion, so it binds large fragments too weakly. A star marks what is adsorbed. Each fragment is alone in its cell on a clean face, where a film that grows is crowded and rough. Energies are electronic, with no zero-point energy unless they say so. The slab is Al48Sc16, with its lowest 32 atoms held, in a cell of 1.16 nm² by 22.5 Å, with a dipole correction. Its k-mesh is 2×2 shifted for structures and 3×3 shifted for energies, which are extrapolated from a Gaussian smearing of 0.2 eV. Each energy had a search for lower electronic states. rev-vdW-DF2's also tested for a magnet, and the other methods have spin only where it found one. Wavenumbers are with the slab held still, so by the reduced mass the stretch of a bond to one of its atoms is too low, by up to about half where that atom is much the lighter. Reactants and products are each at their lowest found, and apart, from runs that aren't among those timed here. For a metal complex that any cycle doses, a whole silane, H2, O2, O3 and N2O, that is only among the forms in which it lands from the gas. Atoms count as bonded within 1.22 times the sum of their covalent radii plus 0.1 Å, and hollows of different stacking aren't told apart.", "search": "The learned potential PET-MAD began 18 scans and 40 guesses with the bonds half made, and refined the lowest, which it also tried at 24 other places. Another learned potential climbed from 32 copies of the lowest tops. DFT tried 4 of the lowest paths, and a lower one may exist. Moves between sites and conformers are taken to be faster than the step. One calculator jumped between all these structures, which is the likely cause of any warning on its trajectory's energy.", "known_errors": ["Against 15 barriers of small molecules on Ru, Rh, Ir and NiAl, derived from measurements (three are those of functionals that match molecular beams, one of them RPBE), the mean absolute error was 0.41 eV (46% of the mean size) in rev-vdW-DF2, 0.50 (55%) in r²SCAN+rVV10, 0.35 (39%) in optB88-vdW and 0.16 (18%) in RPBE. On average rev-vdW-DF2 put the 7 from the gas 0.56 eV (77%) too low, the 5 splittings on the surface 0.29 eV (31%) too low and the 3 recombinations 0.28 eV (22%) too high. In rev-vdW-DF2, 29 differences between them of over 0.2 eV (0.87 on average) were 58% off, and 86% had the right sign. So rev-vdW-DF2 missed our pass mark (0.2 eV and 25%, with differences under 50% off and 85% right in sign). RPBE met it. Trends between faces are barely tested. No measured case had a halogen, a precursor or a large ligand, or was on Mo or a silicide.", "In all 26 whole reactions that were checked against tabulated enthalpies (of metal halides, carbonyls and RuO₄), all four methods put the way from the gaseous precursor to the film too far uphill, by a mean 1.6 to 1.9 eV a molecule (47% to 57% of the mean size). Their spread doesn't show this error, and how it's shared among the steps is unknown.", "A random 162 steps were searched again on PET-MAD alone, about three times as hard and from another seed. In rev-vdW-DF2 its top was over 0.1 eV lower (about 14% of a typical barrier) in 24, and that much higher in 11. Only 10 of the lower ones were converged saddles that lead to the products, and those were at most 0.5 eV lower.", "As a test of the program alone, VASP made r²SCAN+rVV10 single points on the same structures for 1099 steps of smaller fragments without spin. Its barriers differed from our DFT code's by a mean 0.004 eV (0.6% of their mean size), and by at most 0.03."], "outcome": "The top is a saddle that was converged on DFT's forces, with a negative curvature along its mode. DFT relaxations from its two sides gave the structures before and after it. Those could stop at 0.05 eV/Å, so either may be a shelf and no true minimum.", "top_above_the_reactants_eV": {"rev-vdW-DF2": 0.93, "r²SCAN+rVV10": 0.94, "optB88-vdW": 0.96, "RPBE": 0.73, "range": "0.23 eV, 26% of their mean size (0.03 eV without RPBE)"}, "reaction_energy_eV": {"rev-vdW-DF2": 0.73, "r²SCAN+rVV10": 0.68, "optB88-vdW": 0.78, "RPBE": 0.44, "range": "0.34 eV, 52% of their mean size (0.10 eV without RPBE)", "signs": "agree"}, "rates": {"about": "By transition-state theory, at kT/h over the highest in free energy of the top and the two sides, with no tunnelling, diffusion or count of equivalent paths. Where two fragments meet, a constant is per site, and is to be multiplied by both coverages. The adsorbate's atoms vibrate harmonically on a rigid slab, with imaginary modes and those under 50 cm⁻¹ raised to that, which understates the entropy of what is loosely bound.", "°C": [200, 300, 400], "forward": {"rev-vdW-DF2_zero_point_change_to_the_top_eV": 0.0, "rev-vdW-DF2_prefactor_over_the_top_at_300_°C_per_s": "5.3e+12", "log10_rate_constant_per_s": {"rev-vdW-DF2": [2.9, 4.6, 5.8], "r²SCAN+rVV10": [2.7, 4.5, 5.7], "optB88-vdW": [2.5, 4.3, 5.6], "RPBE": [5.0, 6.3, 7.3], "range": [2.5, 2.0, 1.7], "range_without_RPBE": [0.4, 0.3, 0.2]}}, "backward": {"rev-vdW-DF2_zero_point_change_to_the_top_eV": -0.01, "rev-vdW-DF2_prefactor_over_the_top_at_300_°C_per_s": "1.6e+12", "log10_rate_constant_per_s": {"rev-vdW-DF2": [10.2, 10.5, 10.8], "r²SCAN+rVV10": [9.4, 9.9, 10.3], "optB88-vdW": [10.3, 10.6, 10.9], "RPBE": [9.1, 9.7, 10.1], "range": [1.2, 0.9, 0.8], "range_without_RPBE": [0.9, 0.7, 0.6]}}}, "in_rev-vdW-DF2": {"apart": {"ScCl3*": "Sc to 3 Al; Cl to 1 Sc (×3)", "Al*": "Al to 3 Al", "AlCl*": "Al to 3 Al", "ScCl2*": "Sc to 3 Al and 2 Sc; Cl to 1 Sc (×2)"}, "along_the_path": {"before": {"eV_against_the_top_on_the_structures_mesh": -0.91, "parting_Sc1–Cl4_Å": 2.48, "forming_Cl4–Al5_Å": 4.07, "bonded": "Sc to 3 Al; Cl to 1 Sc (×3); Al to 3 Al"}, "top": {"eV_against_the_top_on_the_structures_mesh": 0.0, "parting_Sc1–Cl4_Å": 4.55, "forming_Cl4–Al5_Å": 2.2, "bonded": "Sc to 3 Al and 2 Sc; Cl to 1 Sc (×2); Al to 3 Al and 1 Sc"}, "after": {"eV_against_the_top_on_the_structures_mesh": -0.18, "parting_Sc1–Cl4_Å": 5.81, "forming_Cl4–Al5_Å": 2.13, "bonded": "Sc to 3 Al and 2 Sc; Cl to 1 Sc (×2); Al to 3 Al"}}, "at_the_top": {"bonds_to_the_slab_Å": {"Sc1–Al(s)": [2.72, 2.89, 2.91], "Sc1–Sc(s)": [3.59, 3.61], "Cl2–Sc(s)": [2.63], "Cl3–Sc(s)": [2.65], "Al5–Al(s)": [2.57, 2.59, 2.77], "Al5–Sc(s)": [3.31]}, "own_bonds_Å": {"Sc1–Cl2": 2.44, "Sc1–Cl3": 2.44, "Cl4–Al5": 2.2}, "bader_charge_e": -0.31, "bader_charges_e": {"Sc1": 1.44, "Cl2": -0.73, "Cl3": -0.74, "Cl4": -0.84, "Al5": 0.56}, "work_function_eV": {"clean": 4.43, "with_it": 4.6}, "d_band_centre_of_the_bonded_atoms_when_clean_eV": 1.95, "largest_move_of_a_slab_atom_Å": 0.35, "wavenumbers_cm-1": "47i 49 63 68 83 101 113 145 148 183 202 206 282 316 421", "structure_Å": "Sc1 0.00 0.00 1.99; Cl2 2.13 -0.99 2.64; Cl3 -2.17 -0.88 2.68; Cl4 1.11 4.22 3.27; Al5 2.48 5.09 1.79; Sc(s) 2.79 -1.27 0.11; Sc(s) -2.83 -1.26 0.14; Al(s) -0.03 -1.46 -0.31; Al(s) -1.50 1.32 -0.13; Al(s) 1.46 1.26 -0.17; Sc(s) 0.05 3.76 -0.01; Al(s) 2.93 3.56 -0.22; Al(s) 1.32 6.36 -0.15; Al(s) 4.32 6.17 0.02"}}, "run_times": ["a search for a fragment's poses with the learned potential PET-MAD (68 atoms): 501 s on 16 vCPUs (AMD EPYC).", "a search for a step's saddles with the learned potential PET-MAD (69 atoms): 1,129 s on 16 vCPUs (AMD EPYC).", "rev-vdW-DF2 search for a saddle and its ends in our DFT code, with the learned potential PET-MAD choosing the steps, 2 runs (69 atoms): 512 to 594 s each on 16 vCPUs (AMD EPYC, Intel Xeon).", "rev-vdW-DF2 relaxation of a slab in our DFT code (64 atoms): 17 s on 16 vCPUs (AMD EPYC).", "rev-vdW-DF2 single point on a slab in our DFT code, with a search for lower electronic states, 3 runs (64 to 69 atoms): 12 to 163 s each on 16 vCPUs (AMD EPYC).", "r²SCAN+rVV10 single point on a slab in our DFT code, with a search for lower electronic states, 2 runs (64 to 69 atoms): 69 to 92 s each on 16 vCPUs (AMD EPYC).", "optB88-vdW single point on a slab in our DFT code, with a search for lower electronic states, 2 runs (64 to 69 atoms): 29 to 36 s each on 16 vCPUs (AMD EPYC).", "RPBE single point on a slab in our DFT code, with a search for lower electronic states, 2 runs (64 to 69 atoms): 20 to 25 s each on 16 vCPUs (AMD EPYC).", "searches for saddles and their ends with a learned potential, and not DFT (69 atoms): 31 s on one shared H100.", "rev-vdW-DF2 force constants of an adsorbate by finite differences in our DFT code (69 atoms): 363 s on 16 vCPUs (AMD EPYC)."]}